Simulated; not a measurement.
{"material": "amorphous SiO₂/largely crystalline HfO₂ with an oxide layer of 50% In and 50% Nb", "family": "dipole layers between amorphous silica and largely crystalline hafnia", "design": {"dopant": "Nb", "codopant": "In", "share": 50}, "added_cations_1e14_per_cm2": {"In": 3.63, "Nb": 3.63}, "method": "Learned potentials made this structure. NEP89 quenched the two films, and PET-MAD relaxed them, and then, with every mass set to 25 u, melted the middle of the stack at 5000 K, held it at 3200 K for 4.5 ps, cooled it to 1400 K in 9 ps and then to 100 K, and relaxed it. r²SCAN at 500 eV (PAW, Γ point, dipole correction) then relaxed it for up to 12 steps, towards 0.12 eV/Å. Atoms tagged 0 stayed where the potentials put them, and those tagged 2 moved as one body. The undoped stacks' and crystalline oxides' values were calculated beforehand in the DFT code, with the same PAW files. A threshold shift is the vacuum step of a blank, which is the same stack with a layer of HfO₂, less this stack's.", "check_against_measurements": "This method missed its check: for six elements, differences between mean shifts were 0.32 V off, where 0.25 was allowed and predicting no change gives 0.44. That supports a large change's direction, and not its size. The other quantities are unchecked. No measured shift was compared for In. No measured shift was compared for Nb.", "limits": "There is no silicon channel, gate metal or fixed charge, and the layer was put at the interface by hand. The potentials have no explicit long-range electrostatics. PET-MAD's energies favour large dipoles more than r²SCAN's do, so it probably exaggerates differences between layers. The slab's free faces can set its gap. The melt's height is fixed by an assumed volume for each oxide, which the added thickness mostly repeats.", "note": "This is one small glass. Its step scatters from glass to glass by 0.6 to 1.2 V, depending on the layer, so only the mean of many is a prediction. A state's shares are as the DFT code divides it among the atoms, and another division would give other shares.", "zero_of_the_shifts": "The blank only adds HfO₂ to HfO₂, which should shift nothing, yet its vacuum step lies 0.26 ± 0.05 V from that of the stack with no layer, for an unknown cause. So the zero of these shifts is unsure by about that much, and those from the blank were mostly more negative than the measured ones. This layer's mean shift is negative from the blank and positive from the stack with no layer, so the calculation doesn't show which way it moves a threshold.", "threshold_shift_of_all_cells_V": {"mean": -0.036, "standard_error": 0.068, "cells": 126, "mean_from_the_stack_with_no_layer": 0.229}, "r2SCAN": {"vacuum_step_hafnia_less_silica_eV": -1.546, "slab_gap_eV": 3.263, "highest_filled_state_shares": {"Si": 0.01, "O": 0.94, "Hf": 0.05, "Nb": 0.0, "In": 0.0}, "lowest_empty_state_shares": {"Si": 0.0, "O": 0.32, "Hf": 0.06, "Nb": 0.59, "In": 0.03}, "threshold_shift_V": -0.059, "largest_force_left_eV_per_angstrom": 0.117, "dopants": {"In": {"effective_coordination_number": 4.46, "oxygen_bond_angstrom": 2.081, "share_of_its_oxygens_on_Si": 0.24, "share_of_its_oxygens_on_Hf": 0.59}, "Nb": {"effective_coordination_number": 4.46, "oxygen_bond_angstrom": 1.901, "share_of_its_oxygens_on_Si": 0.32, "share_of_its_oxygens_on_Hf": 0.47}}, "Si_O_Si_bridges": 42, "oxygens_on_one_Si": 13, "O_O_bonds": 0}, "structure_from_the_learned_potentials": {"cell_angstrom": [10.5, 10.5, 30.0], "elements": "Si Si O O Si O O Si O Si Si Si O O O O Si Si O O O O Si O O O O O Si O Si O O O O O Si O Si O Si O O O O O O O O O Si O Si Si Si Si O Si O O O O O Si Si O O O O O O Si O Hf O Hf O O O O O O O O O Hf O Hf Hf O O O O O O Hf Hf O Hf Hf O O O O O O Hf Hf O Hf Hf Hf O O Hf O Hf O O Hf O Hf O O Hf Hf O Hf O O O O O O Hf O O O O Hf O Hf O O O Nb Nb O O O O O O O In O O O In O O O In In O Nb Nb O", "tags": "011000010001101000101101010110100101011010111000000101110001111011010101222121111121211212211212111121122221112122212222222212112221112211221111111111111111111111111111", "positions_angstrom": [[4.136, 7.156, 6.61], [3.667, 8.076, 14.957], [7.826, 3.025, 11.612], [8.192, 3.64, 8.928], [0.783, 10.255, 6.262], [3.46, 0.611, 9.294], [5.888, 6.121, 8.829], [3.536, 8.039, 11.918], [10.328, 5.417, 8.207], [1.398, 2.364, 6.756], [1.23, 7.497, 6.181], [3.151, 2.937, 15.063], [4.928, 7.211, 15.788], [1.045, 3.868, 6.332], [2.229, 2.928, 9.921], [9.166, 0.664, 9.127], [3.33, 0.616, 7.687], [4.938, 7.411, 9.225], [4.11, 8.404, 13.388], [4.761, 0.127, 7.147], [8.274, 8.108, 16.829], [1.369, 10.355, 17.47], [5.347, 4.935, 7.807], [5.24, 1.954, 18.973], [4.253, 4.158, 8.716], [2.72, 9.162, 11.056], [7.31, 9.97, 7.363], [1.272, 6.3, 10.111], [9.665, 5.674, 12.289], [4.71, 5.647, 6.491], [8.76, 3.638, 10.444], [0.608, 2.029, 8.137], [0.932, 1.259, 5.627], [1.171, 0.646, 10.464], [3.703, 7.352, 8.169], [3.175, 4.926, 11.129], [5.804, 9.42, 7.431], [4.696, 2.928, 10.994], [7.563, 5.467, 14.3], [8.168, 1.87, 6.982], [0.842, 2.127, 9.731], [9.794, 10.191, 6.858], [6.549, 10.313, 17.271], [2.358, 8.952, 15.586], [2.383, 7.016, 12.347], [0.265, 6.257, 5.738], [1.03, 7.616, 7.81], [5.348, 8.243, 6.363], [2.071, 10.156, 7.28], [5.714, 8.797, 8.935], [7.937, 3.423, 7.355], [10.175, 2.843, 10.522], [8.584, 0.428, 7.605], [2.777, 0.218, 10.701], [3.61, 3.741, 10.132], [1.873, 5.782, 11.488], [6.418, 3.913, 7.178], [10.377, 4.962, 6.645], [2.784, 7.264, 5.753], [4.575, 7.431, 10.815], [10.048, 6.133, 15.399], [9.102, 5.172, 10.854], [9.095, 9.897, 12.122], [0.256, 6.779, 8.976], [4.518, 2.099, 12.381], [9.589, 7.254, 12.409], [2.973, 2.084, 7.057], [9.643, 7.78, 9.535], [0.846, 8.879, 5.411], [0.737, 5.134, 12.468], [8.918, 4.305, 6.4], [7.168, 2.977, 13.109], [3.521, 0.387, 24.525], [10.141, 7.385, 23.062], [6.007, 2.135, 22.761], [8.952, 6.216, 17.078], [6.004, 5.634, 22.769], [4.574, 3.776, 20.943], [4.484, 7.476, 20.914], [10.175, 2.113, 19.007], [10.131, 5.619, 18.797], [3.678, 2.799, 13.546], [0.755, 9.133, 22.769], [2.329, 0.455, 20.669], [0.753, 5.636, 22.775], [1.225, 5.297, 15.254], [3.221, 1.509, 15.912], [2.228, 2.136, 24.153], [3.464, 9.166, 20.422], [8.769, 3.884, 24.53], [8.73, 2.14, 22.566], [1.605, 3.385, 14.909], [6.758, 8.939, 19.686], [3.483, 2.142, 22.569], [7.568, 0.776, 19.969], [10.14, 3.885, 23.058], [3.735, 2.018, 20.364], [7.641, 5.134, 15.897], [8.761, 5.505, 20.341], [0.833, 3.864, 18.661], [6.005, 9.134, 22.766], [10.072, 9.048, 14.757], [1.895, 5.258, 19.829], [3.481, 9.133, 22.573], [3.519, 3.884, 24.528], [8.727, 5.634, 22.573], [2.227, 5.634, 24.158], [0.827, 0.443, 19.365], [4.819, 0.249, 20.885], [8.581, 9.268, 20.394], [2.226, 9.133, 24.157], [3.879, 5.791, 16.856], [8.769, 0.388, 24.52], [8.768, 7.385, 24.532], [7.476, 9.133, 24.154], [7.447, 2.644, 17.396], [10.144, 0.385, 23.053], [6.328, 3.884, 24.579], [3.478, 5.634, 22.572], [7.478, 2.136, 24.15], [3.518, 7.384, 24.526], [4.893, 0.386, 23.055], [6.33, 0.387, 24.579], [1.078, 3.883, 24.585], [1.362, 7.003, 18.816], [7.476, 5.634, 24.156], [10.06, 3.947, 20.854], [8.815, 2.23, 20.507], [1.08, 0.386, 24.58], [1.078, 7.387, 24.589], [6.328, 7.385, 24.582], [9.942, 0.382, 20.987], [4.579, 9.543, 15.604], [1.827, 5.142, 17.199], [4.89, 3.884, 23.054], [8.73, 9.131, 22.571], [7.526, 3.747, 20.392], [7.638, 5.684, 18.677], [0.756, 2.137, 22.766], [4.89, 7.383, 23.056], [9.687, 9.7, 18.797], [9.976, 9.38, 16.733], [1.592, 8.663, 19.913], [10.068, 3.77, 16.879], [0.237, 7.626, 17.345], [3.189, 10.312, 16.674], [6.046, 0.094, 18.946], [6.501, 4.42, 13.574], [7.372, 9.652, 14.253], [4.028, 9.988, 18.471], [2.76, 6.582, 15.049], [9.419, 0.86, 16.382], [2.23, 2.437, 19.057], [3.605, 0.829, 11.931], [3.872, 5.614, 20.318], [3.999, 4.042, 15.871], [9.408, 7.419, 20.775], [8.133, 2.512, 14.355], [9.755, 9.628, 10.274], [3.211, 7.208, 18.216], [5.996, 1.848, 12.956], [8.895, 4.931, 13.48], [6.35, 3.826, 18.663], [6.522, 8.65, 15.802], [4.795, 5.079, 18.47], [8.768, 8.712, 13.506], [8.775, 2.547, 16.167], [7.425, 7.077, 14.11]]}, "structure_after_r2SCAN": {"cell_angstrom": [10.5, 10.5, 30.0], "elements": "Si Si O O Si O O Si O Si Si Si O O O O Si Si O O O O Si O O O O O Si O Si O O O O O Si O Si O Si O O O O O O O O O Si O Si Si Si Si O Si O O O O O Si Si O O O O O O Si O Hf O Hf O O O O O O O O O Hf O Hf Hf O O O O O O Hf Hf O Hf Hf O O O O O O Hf Hf O Hf Hf Hf O O Hf O Hf O O Hf O Hf O O Hf Hf O Hf O O O O O O Hf O O O O Hf O Hf O O O Nb Nb O O O O O O O In O O O In O O O In In O Nb Nb O", "tags": "011000010001101000101101010110100101011010111000000101110001111011010101222121111121211212211212111121122221112122212222222212112221112211221111111111111111111111111111", "positions_angstrom": [[4.136, 7.156, 6.61], [3.637, 8.303, 14.874], [7.801, 3.072, 11.574], [8.192, 3.64, 8.928], [0.783, 10.255, 6.262], [3.46, 0.611, 9.294], [5.888, 6.121, 8.829], [3.529, 8.076, 11.872], [10.328, 5.417, 8.207], [1.398, 2.364, 6.756], [1.23, 7.497, 6.181], [3.184, 3.163, 14.976], [4.883, 7.475, 15.755], [1.045, 3.868, 6.332], [2.223, 2.933, 9.91], [9.166, 0.664, 9.127], [3.33, 0.616, 7.687], [4.938, 7.411, 9.225], [4.098, 8.541, 13.301], [4.761, 0.127, 7.147], [8.287, 8.333, 16.646], [1.371, 10.593, 17.316], [5.347, 4.935, 7.807], [5.229, 2.22, 18.814], [4.253, 4.158, 8.716], [2.692, 9.168, 10.998], [7.31, 9.97, 7.363], [1.279, 6.3, 10.106], [9.655, 5.761, 12.246], [4.71, 5.647, 6.491], [8.77, 3.667, 10.432], [0.608, 2.029, 8.137], [0.932, 1.259, 5.627], [1.156, 0.657, 10.461], [3.703, 7.352, 8.169], [3.169, 4.912, 11.139], [5.804, 9.42, 7.431], [4.7, 2.908, 10.95], [7.517, 5.559, 14.19], [8.168, 1.87, 6.982], [0.834, 2.137, 9.73], [9.794, 10.191, 6.858], [6.531, 10.572, 17.134], [2.331, 9.17, 15.509], [2.406, 7.035, 12.325], [0.265, 6.257, 5.738], [1.03, 7.616, 7.81], [5.348, 8.243, 6.363], [2.071, 10.156, 7.28], [5.714, 8.797, 8.935], [7.937, 3.423, 7.355], [10.176, 2.862, 10.526], [8.584, 0.428, 7.605], [2.761, 0.233, 10.692], [3.604, 3.739, 10.123], [1.887, 5.796, 11.482], [6.418, 3.913, 7.178], [10.377, 4.962, 6.645], [2.784, 7.264, 5.753], [4.574, 7.43, 10.807], [10.032, 6.378, 15.234], [9.13, 5.204, 10.82], [8.918, 9.94, 11.985], [0.256, 6.779, 8.976], [4.516, 2.11, 12.35], [9.603, 7.341, 12.334], [2.973, 2.084, 7.057], [9.628, 7.768, 9.515], [0.846, 8.879, 5.411], [0.729, 5.223, 12.497], [8.918, 4.305, 6.4], [7.135, 3.029, 13.063], [3.496, 0.664, 24.357], [10.116, 7.661, 22.894], [5.982, 2.412, 22.594], [8.937, 6.438, 16.915], [5.979, 5.911, 22.601], [4.556, 4.056, 20.78], [4.469, 7.752, 20.759], [10.179, 2.382, 18.841], [10.098, 5.826, 18.628], [3.705, 2.895, 13.477], [0.73, 9.41, 22.601], [2.319, 0.733, 20.481], [0.728, 5.912, 22.607], [1.193, 5.512, 15.051], [3.265, 1.778, 15.877], [2.203, 2.412, 23.986], [3.439, 9.427, 20.261], [8.744, 4.16, 24.362], [8.705, 2.417, 22.398], [1.644, 3.596, 14.796], [6.744, 9.202, 19.54], [3.458, 2.419, 22.402], [7.563, 1.031, 19.847], [10.115, 4.162, 22.891], [3.721, 2.299, 20.195], [7.648, 5.249, 15.792], [8.748, 5.764, 20.18], [0.862, 4.114, 18.458], [5.98, 9.411, 22.598], [10.051, 9.258, 14.573], [1.854, 5.494, 19.694], [3.456, 9.41, 22.405], [3.494, 4.161, 24.36], [8.702, 5.911, 22.405], [2.202, 5.91, 23.99], [0.796, 0.688, 19.199], [4.801, 0.522, 20.717], [8.573, 9.532, 20.219], [2.201, 9.41, 23.989], [3.811, 6.028, 16.751], [8.744, 0.664, 24.352], [8.743, 7.662, 24.364], [7.45, 9.41, 23.986], [7.532, 2.842, 17.382], [10.118, 0.662, 22.885], [6.303, 4.16, 24.412], [3.453, 5.911, 22.404], [7.452, 2.412, 23.982], [3.493, 7.661, 24.359], [4.868, 0.662, 22.887], [6.305, 0.664, 24.412], [1.053, 4.16, 24.418], [1.279, 7.263, 18.753], [7.45, 5.91, 23.989], [10.026, 4.211, 20.723], [8.812, 2.506, 20.333], [1.055, 0.663, 24.412], [1.053, 7.664, 24.421], [6.302, 7.662, 24.414], [9.934, 0.652, 20.816], [4.532, 9.805, 15.432], [1.811, 5.367, 17.025], [4.865, 4.161, 22.886], [8.704, 9.408, 22.404], [7.515, 4.012, 20.224], [7.609, 5.98, 18.534], [0.73, 2.413, 22.598], [4.865, 7.659, 22.888], [9.669, 9.938, 18.619], [10.04, 9.583, 16.534], [1.552, 8.949, 19.796], [10.108, 4.0, 16.67], [0.23, 7.833, 17.215], [3.2, 10.556, 16.565], [6.051, 0.376, 18.819], [6.468, 4.48, 13.496], [7.304, 9.754, 14.137], [4.042, 10.213, 18.324], [2.736, 6.811, 14.961], [9.477, 1.07, 16.267], [2.258, 2.726, 18.874], [3.574, 0.845, 11.935], [3.836, 5.895, 20.154], [4.036, 4.299, 15.736], [9.445, 7.682, 20.593], [8.12, 2.609, 14.299], [9.786, 9.614, 10.236], [3.138, 7.432, 18.162], [5.992, 1.867, 12.932], [8.87, 5.01, 13.417], [6.342, 4.1, 18.492], [6.47, 8.901, 15.759], [4.776, 5.335, 18.33], [8.686, 8.795, 13.408], [8.799, 2.743, 16.085], [7.369, 7.151, 13.961]]}, "run_times": ["melt and quench of 2 cells with the learned potential PET-MAD, 64 runs (168 atoms): 4,223 to 6,777 s each on 4 vCPUs (AMD EPYC).", "r²SCAN relaxation, 127 runs (168 atoms): 143 to 1,041 s each on 16 vCPUs (AMD EPYC, Intel Xeon).", "HSE06 single point, 4 runs (168 atoms): 606 to 761 s each on 16 vCPUs (AMD EPYC, Intel Xeon)."]}